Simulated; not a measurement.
{"formula": "Ca2InNbO6", "space_group": "P2_1/c", "property": "band gap", "method": {"name": "HSE06, without phonons or spin–orbit coupling, but for the values that name the coupling", "program": "dft"}, "notes": ["HSE06's band edges were sought on its k-mesh, at points where the ground state's bands lie at or near their edges, and where its own levels pointed to a narrower gap. So a place that symmetry doesn't fix is usually taken from those bands, and is only rough.", "Coordinates of k are in the reciprocal axes of the conventional cell."], "values": {"band_gap_eV": 5.08, "gap_type": "indirect", "valence_top_at": "near k = (0.26, 0.32, −0.37)", "conduction_bottom_at": "Γ", "least_direct_gap_eV": 5.28, "least_direct_gap_at": "near k = (0.06, 0, −0.13)", "band_gap_with_spin_orbit_eV": 5.08}, "structure": {"cell": {"a": 5.512, "b": 5.722, "c": 9.634, "beta": 124.74}, "sites": [["Ca", "4e", 0.2327, 0.0552, 0.7473], ["In", "2a", 0, 0, 0], ["Nb", "2d", 0.5, 0, 0.5], ["O", "4e", 0.1564, 0.1897, 0.4486], ["O", "4e", 0.2547, 0.7123, 0.4403], ["O", "4e", 0.3669, 0.0407, 0.2609]], "relaxed_in": "r²SCAN", "starting_structure": "a calculated one from the Open Quantum Materials Database"}, "ground_state": {"method": "r²SCAN", "program": "dft", "energy_above_hull_meV_per_atom": 0, "band_gap_eV": 4.04, "magnetic_order": "none"}, "notes_on_the_results": {"notes": ["Spin–orbit coupling doesn't change the gap in r²SCAN on this structure, and so is taken not to change HSE06's."], "on_the_method": {"known_error": "In our tests on 35 oxides of early transition metals to which it gave over 4 eV, HSE06's gap was always wider than the measured one, mostly an edge of absorption, by 1.0 eV on average."}}, "run_times": {"this_property": ["HSE06 single point with band energies (20 atoms, 24 k-points, bands at 7 k-points): 28 s on 16 vCPUs (AMD EPYC).", "r²SCAN+SOC single point with band energies (20 atoms, 36 k-points, with a search for the band edges over many further k-points): 18 s on 16 vCPUs (AMD EPYC).", "Together these used 12 vCPU-minutes.", "Of these, the runs added for a study of the band edges with spin–orbit coupling (methods run: r²SCAN+SOC) used 4.8 vCPU-minutes.", "A calculation may also rest on runs that weren't added for it."]}}